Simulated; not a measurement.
{"formula": "Co2FeSi", "space_group": "Fm-3m", "property": "core-level shift in X-ray photoemission", "of": {"line": "Fe 2p", "reference": "LaFePO, in space group 129"}, "method": {"name": "r²SCAN without spin–orbit coupling, with a core electron lifted to the Fermi level on one atom in a supercell of 32 atoms, and the valence electrons relaxed (ΔSCF). Our own script subtracts the reference crystal's result", "program": "VASP 6.6.1", "known_error": "Our only tests on magnets were ten lines of Fe, Co, Ni, NiO, Co₃Sn₂S₂, CuBi₂O₄ and VN (to which r²SCAN gives moments), of which divalent Cu's lay 1.5 eV below the measured one, and the others from 0.7 below to 0.4 above, while in ionic oxides without moments most lines were about 1 eV too high."}, "notes": ["A positive shift is a higher binding energy than the reference's. The initial-state part is from the level's depth in the ground state, and the screening part is positive where the hole is screened less well than in the reference. Satellites, vibrations and surfaces are left out.", "The level's depth is from the crystal's own cell, and the screening part from two runs of the supercell with the same settings, with the hole and without. There the hole's atom is a species of its own, and the others may have softer PAW files.", "The reference was calculated at its structure as relaxed in r²SCAN.", "The remaining notes are on the crystal's structure and ground state.", "r²SCAN can give a metal moments that are too large, or that the real one lacks, and can choose the wrong order."], "caution": "Some of these results are doubtful; see the notes after them.", "structure": {"cell": {"a": 5.6}, "sites": [["Co", "8c", 0.25, 0.25, 0.25], ["Fe", "4a", 0, 0, 0], ["Si", "4b", 0.5, 0.5, 0.5]], "relaxed_in": "r²SCAN", "starting_structure": "a calculated one from the Materials Project"}, "values": {"binding_energy_from_the_fermi_level_eV": 707.87, "binding_energy_shift_eV": 1.07, "initial_state_part_eV": 1.39, "screening_part_eV": -0.32, "counted_from": "the Fermi level", "reference_counted_from": "the Fermi level"}, "ground_state": {"method": "r²SCAN", "program": "our DFT code", "energy_above_hull_meV_per_atom": 0, "magnetic_order": "ferromagnetic"}, "notes_on_the_results": {"notes": ["The spins were started in the crystal's ferromagnetic order. The reference, LaFePO, is calculated with no moments allowed, so any shift includes what the moments themselves do. The calculated moment on Fe, if it is real, would split the line into a multiplet. That is left out, since the level is averaged over both spins, so a spectrum's tallest peak may lie elsewhere. The hole changes its atom's valence moment from 3.1 to 1.6 μB. A real line then has satellites, and this is the energy of its best screened part."]}, "run_times": {"this_property": ["VASP, r²SCAN ground state with its core levels, 2 runs: 2.1 min (4 atoms, 17×17×17 k-mesh, spin-polarised) and 13 min (8 atoms, 648 k-points) on 16 vCPUs.", "VASP, r²SCAN ΔSCF core-level binding energy from a ground state and a core-hole run, 2 runs: 13 min (32 atoms, 4×4×4 k-mesh, spin-polarised) and 51 min (64 atoms, 3×3×3 k-mesh) on 16 vCPUs (Intel Xeon).", "Together these used 21 vCPU-hours.", "Its runs, timed or not, include those on its reference."]}}